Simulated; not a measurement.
{"series": "Ions by the loss of X from Sn(iPr)X2, in the gas", "what_changes": "the ligand X", "about": "These values are gathered from the members' own records, and the series may have further members that aren't given here. A pair of members is compared in the methods that have both. The methods disagree on it if two put it in opposite orders, each by more than any stated margin, and it's otherwise too close to tell if one is within that margin. Signs are counted likewise. A percentage is null where the mean size is within the margin. Agreement between methods doesn't show that they're right.", "quantities": [{"quantity": "the threshold at 0 K of dissociative attachment, with the electron on what is lost, in eV", "methods_and_checks": ["A threshold is the least energy that an electron has to bring for the parts at rest, with no barrier or resonance calculated, and a negative one means that the step gives out energy. Single points in PySCF, in a triple-zeta basis with diffuse functions (quadruple zeta for CCSD(T)), on ωB97X-D3(BJ) structures, with a shared spin–orbit shift and, unless the value is vertical, zero-point energy. A member may never have been made. Each ion has the lowest form that any start reached. Other isomers weren't searched for, and may lie lower. Thresholds of attachment aren't checked against measurements."], "members": [{"member": "e⁻ + SnH2(iPr) → SnH(iPr) + H⁻ (X = H)", "ωB97M-V": 1.28, "PBE0-D3(BJ)": 1.44, "r²SCAN-D4": 1.47, "B2GP-PLYP-D3(BJ)": 1.41, "CCSD(T)": 1.29}, {"member": "e⁻ + SnMe2(iPr) → SnMe(iPr) + CH3⁻ (X = Me)", "ωB97M-V": 1.69, "PBE0-D3(BJ)": 1.83, "r²SCAN-D4": 1.81, "B2GP-PLYP-D3(BJ)": 1.69, "CCSD(T)": 1.65}, {"member": "e⁻ + Sn(iPr)(NMe2)2 → Sn(iPr)(NMe2) + NMe2⁻ (X = NMe2, dimethylamido)", "ωB97M-V": 0.64, "PBE0-D3(BJ)": 0.7, "r²SCAN-D4": 0.7, "B2GP-PLYP-D3(BJ)": 0.63}], "agreement": {"margin": 0.05, "all methods": {"on_each_member's_sign": {"agree": 3, "disagree": 0}, "on_each_pair's_order": {"agree": 3, "disagree": 0}}, "PBE0-D3(BJ) against ωB97M-V": {"on_each_member's_sign": {"agree": 3, "disagree": 0}, "on_each_pair's_order": {"agree": 3, "disagree": 0}, "mean_difference": 0.12, "mean_absolute_difference_as_percent_of_the_mean_size": 10.0, "mean_absolute_difference_in_changes_between_members_as_percent_of_their_mean_size": 9.5}, "r²SCAN-D4 against ωB97M-V": {"on_each_member's_sign": {"agree": 3, "disagree": 0}, "on_each_pair's_order": {"agree": 3, "disagree": 0}, "mean_difference": 0.123, "mean_absolute_difference_as_percent_of_the_mean_size": 10.2, "mean_absolute_difference_in_changes_between_members_as_percent_of_their_mean_size": 12.4}, "B2GP-PLYP-D3(BJ) against ωB97M-V": {"on_each_member's_sign": {"agree": 3, "disagree": 0}, "on_each_pair's_order": {"agree": 3, "disagree": 0}, "mean_difference": 0.04, "mean_absolute_difference_as_percent_of_the_mean_size": 3.9, "mean_absolute_difference_in_changes_between_members_as_percent_of_their_mean_size": 13.3}, "CCSD(T) against ωB97M-V": {"on_each_member's_sign": {"agree": 2, "disagree": 0}, "on_each_pair's_order": {"agree": 1, "disagree": 0}, "mean_difference": -0.015, "mean_absolute_difference_as_percent_of_the_mean_size": 1.7, "mean_absolute_difference_in_changes_between_members_as_percent_of_their_mean_size": 12.2}}}, {"quantity": "the threshold at 0 K of dissociative ionisation, in eV", "methods_and_checks": ["A threshold is the least energy that an electron has to bring for the parts at rest, with no barrier or resonance calculated, and a negative one means that the step gives out energy. Single points in PySCF, in a triple-zeta basis with diffuse functions (quadruple zeta for CCSD(T)), on ωB97X-D3(BJ) structures, with a shared spin–orbit shift and, unless the value is vertical, zero-point energy. A member may never have been made. Each ion has the lowest form that any start reached. Other isomers weren't searched for, and may lie lower. The check that follows covers only the members that are marked as within it. On 16 measured thresholds of dissociative ionisation (of halomethanes, three hydrides and three carbonyls), ωB97M-V is off by a mean of 0.25 eV (2.1%), which passes the limit of 3% that was set beforehand, as do its trends."], "members": [{"member": "e⁻ + SnH2(iPr) → SnH(iPr)⁺ + H + 2 e⁻ (X = H)", "ωB97M-V": 9.63, "PBE0-D3(BJ)": 9.49, "r²SCAN-D4": 9.55, "B2GP-PLYP-D3(BJ)": 9.5, "CCSD(T)": 9.72}, {"member": "e⁻ + SnMe2(iPr) → SnMe(iPr)⁺ + CH3 + 2 e⁻ (X = Me)", "ωB97M-V": 9.04, "PBE0-D3(BJ)": 8.91, "r²SCAN-D4": 8.8, "B2GP-PLYP-D3(BJ)": 8.92, "CCSD(T)": 9.11}, {"member": "e⁻ + Sn(iPr)(NMe2)2 → Sn(iPr)(NMe2)⁺ + NMe2 + 2 e⁻ (X = NMe2, dimethylamido)", "ωB97M-V": 8.35, "PBE0-D3(BJ)": 8.17, "r²SCAN-D4": 8.09, "B2GP-PLYP-D3(BJ)": 8.25}], "agreement": {"margin": 0.05, "all methods": {"on_each_member's_sign": {"agree": 3, "disagree": 0}, "on_each_pair's_order": {"agree": 3, "disagree": 0}}, "PBE0-D3(BJ) against ωB97M-V": {"on_each_member's_sign": {"agree": 3, "disagree": 0}, "on_each_pair's_order": {"agree": 3, "disagree": 0}, "mean_difference": -0.15, "mean_absolute_difference_as_percent_of_the_mean_size": 1.7, "mean_absolute_difference_in_changes_between_members_as_percent_of_their_mean_size": 3.9}, "r²SCAN-D4 against ωB97M-V": {"on_each_member's_sign": {"agree": 3, "disagree": 0}, "on_each_pair's_order": {"agree": 3, "disagree": 0}, "mean_difference": -0.193, "mean_absolute_difference_as_percent_of_the_mean_size": 2.1, "mean_absolute_difference_in_changes_between_members_as_percent_of_their_mean_size": 14.1}, "B2GP-PLYP-D3(BJ) against ωB97M-V": {"on_each_member's_sign": {"agree": 3, "disagree": 0}, "on_each_pair's_order": {"agree": 3, "disagree": 0}, "mean_difference": -0.117, "mean_absolute_difference_as_percent_of_the_mean_size": 1.3, "mean_absolute_difference_in_changes_between_members_as_percent_of_their_mean_size": 2.3}, "CCSD(T) against ωB97M-V": {"on_each_member's_sign": {"agree": 2, "disagree": 0}, "on_each_pair's_order": {"agree": 1, "disagree": 0}, "mean_difference": 0.08, "mean_absolute_difference_as_percent_of_the_mean_size": 0.9, "mean_absolute_difference_in_changes_between_members_as_percent_of_their_mean_size": 3.4}}}, {"quantity": "the threshold at 0 K of dissociative attachment, with the electron on what remains, in eV", "methods_and_checks": ["A threshold is the least energy that an electron has to bring for the parts at rest, with no barrier or resonance calculated, and a negative one means that the step gives out energy. Single points in PySCF, in a triple-zeta basis with diffuse functions (quadruple zeta for CCSD(T)), on ωB97X-D3(BJ) structures, with a shared spin–orbit shift and, unless the value is vertical, zero-point energy. A member may never have been made. Each ion has the lowest form that any start reached. Other isomers weren't searched for, and may lie lower. Thresholds of attachment aren't checked against measurements."], "members": [{"member": "e⁻ + SnH2(iPr) → SnH(iPr)⁻ + H (X = H)", "ωB97M-V": 1.02, "PBE0-D3(BJ)": 0.93, "r²SCAN-D4": 0.93, "B2GP-PLYP-D3(BJ)": 0.92, "CCSD(T)": 0.94}, {"member": "e⁻ + SnMe2(iPr) → SnMe(iPr)⁻ + CH3 (X = Me)", "ωB97M-V": 0.9, "PBE0-D3(BJ)": 0.84, "r²SCAN-D4": 0.66, "B2GP-PLYP-D3(BJ)": 0.81, "CCSD(T)": 0.81}, {"member": "e⁻ + Sn(iPr)(NMe2)2 → Sn(iPr)(NMe2)⁻ + NMe2 (X = NMe2, dimethylamido)", "ωB97M-V": 0.54, "PBE0-D3(BJ)": 0.49, "r²SCAN-D4": 0.43, "B2GP-PLYP-D3(BJ)": 0.59}], "agreement": {"margin": 0.05, "all methods": {"on_each_member's_sign": {"agree": 3, "disagree": 0}, "on_each_pair's_order": {"agree": 3, "disagree": 0}}, "PBE0-D3(BJ) against ωB97M-V": {"on_each_member's_sign": {"agree": 3, "disagree": 0}, "on_each_pair's_order": {"agree": 3, "disagree": 0}, "mean_difference": -0.0667, "mean_absolute_difference_as_percent_of_the_mean_size": 8.1, "mean_absolute_difference_in_changes_between_members_as_percent_of_their_mean_size": 8.3}, "r²SCAN-D4 against ωB97M-V": {"on_each_member's_sign": {"agree": 3, "disagree": 0}, "on_each_pair's_order": {"agree": 3, "disagree": 0}, "mean_difference": -0.147, "mean_absolute_difference_as_percent_of_the_mean_size": 17.9, "mean_absolute_difference_in_changes_between_members_as_percent_of_their_mean_size": 31.3}, "B2GP-PLYP-D3(BJ) against ωB97M-V": {"on_each_member's_sign": {"agree": 3, "disagree": 0}, "on_each_pair's_order": {"agree": 3, "disagree": 0}, "mean_difference": -0.0467, "mean_absolute_difference_as_percent_of_the_mean_size": 9.8, "mean_absolute_difference_in_changes_between_members_as_percent_of_their_mean_size": 31.2}, "CCSD(T) against ωB97M-V": {"on_each_member's_sign": {"agree": 2, "disagree": 0}, "on_each_pair's_order": {"agree": 1, "disagree": 0}, "mean_difference": -0.085, "mean_absolute_difference_as_percent_of_the_mean_size": 8.9, "mean_absolute_difference_in_changes_between_members_as_percent_of_their_mean_size": 8.3}}}]}